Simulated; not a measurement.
{"formula": "NaCuHfSe2S", "space_group": "Cmcm", "property": "spin–orbit splittings at the band edges", "method": {"name": "r²SCAN with spin–orbit coupling", "program": "dft", "known_error": "In our tests on 11 semiconductors with no atom heavier than tellurium, r²SCAN's split-off energies were typically 5% under the measured ones (in Carrier and Wei, arXiv:cond-mat/0403409), while its gaps are usually too narrow, and its spin splittings have had only one test against measurement (Sakano et al., arXiv:1205.3005)."}, "notes": ["The bands, and so the gap, were made self-consistent with spin–orbit coupling, with no atom moved.", "The crystal has an inversion, which with time reversal keeps every level twofold, so no band's spins are split.", "Coordinates of k are in the reciprocal axes of the conventional cell.", "The remaining notes are on the crystal's structure and ground state.", "r²SCAN puts Cu's and Ag's filled d levels too high, so such a compound's gap is typically 0.6 to 1.1 eV too narrow, and can close."], "structure": {"cell": {"a": 3.785, "b": 13.438, "c": 9.831}, "sites": [["Na", "4c", 0, 0.2611, 0.25], ["Cu", "4c", 0, 0.5306, 0.25], ["Hf", "4a", 0, 0, 0], ["Se", "8f", 0, 0.3641, 0.5534], ["S", "4c", 0, 0.9318, 0.25]], "relaxed_in": "r²SCAN", "starting_structure": "a calculated one from the Open Quantum Materials Database"}, "values": {"r²SCAN_gap_without_the_coupling_eV": 0.69, "r²SCAN_gap_with_the_coupling_eV": 0.68, "valence_top_at": "Γ", "conduction_bottom_at": "zone-boundary point k = (0, 1, 0)", "valence_spin_splitting_meV": 0, "valence_spin_splitting_coefficient_α_eV_Å": 0, "conduction_spin_splitting_meV": 0, "conduction_spin_splitting_coefficient_α_eV_Å": 0}, "ground_state": {"method": "r²SCAN", "program": "dft", "energy_above_hull_meV_per_atom": 13, "magnetic_order": "none"}, "notes_on_the_results": {"notes": ["Without the coupling, neither edge is a threefold level that lies clear of the other bands, so no split-off energy is given."]}, "run_times": {"this_property": ["r²SCAN+SOC single point with band energies (12 atoms, 81 k-points, with a search for the band edges over many further k-points): 9 s on 16 vCPUs (AMD EPYC)."]}}